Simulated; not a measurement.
{"formula": "KBaOsO4", "space_group": "I4mm", "property": "relaxed structure and formation energy", "method": {"name": "r²SCAN", "program": "dft", "known_error": "On oxides and halides in our tests, it missed measured formation enthalpies by 0.07 eV per atom and volumes by 1% on average. Its competing phases and elements may have used any of our builds. Put on one zero, their energies agreed within 0.13 meV per atom in nine of ten, but about one magnetic run in fifty ended in another state."}, "notes": ["A learned potential took the relaxation's first steps, and DFT finished it. No distortion of lower symmetry was looked for, except any that an order of spins or orbitals brings, so the crystal may be unstable against one.", "The values with spin–orbit coupling rest on a further run, with no atom moved and the spins started along c. All the others leave it out.", "The hull is built from a list of measured and predicted phases of these elements, in the same method. Most of those were relaxed by a learned potential and then loosely by DFT, which in a few left the potential's cell as it was.", "In our tests the cohesive energies of 22 transition metals missed by 0.4 eV per atom on average, and a compound carries its elements' errors in proportion.", "A label such as O1 counts that element's sites, in the structure's order.", "The formation energy is relative to bcc K, bcc Ba, hcp Os and O₂ molecules.", "Our list of phases has no other structure of this formula, so none was compared.", "Its gap is called direct or indirect in the zone of the magnetic cell, which is twice as large as the crystal's primitive cell and folds its bands.", "The magnetic orders were compared without spin–orbit coupling, which is strong on Os, and can change which is lowest.", "r²SCAN can choose the wrong magnetic order, or give one to a crystal that really has none."], "caution": "Some of these results are doubtful; see the notes after them.", "values": {"formation_energy_eV_per_atom": -1.934, "energy_above_hull_meV_per_atom": 3, "cohesive_energy_eV_per_atom": 5.13, "band_gap_eV": 0.84, "gap_is_direct": false, "least_direct_gap_eV": 0.92, "density_g_per_cm3": 6.93, "volume_Å3_per_atom": 14.75, "magnetic_order": "antiferromagnetic", "kind_of_order_is_decided_in_this_method": true, "net_moment_μB_per_formula_unit": 0.0, "formation_energy_with_spin_orbit_eV_per_atom": -1.938, "band_gap_with_spin_orbit_eV": 0.74, "dimensions_of_bonding": 3, "is_polar": true, "nearest_neighbours_Å": {"Os–O": 1.92, "Ba–O": 2.65, "K–O": 2.76}, "neighbours": {"K": "9 O (1 at 2.76, 4 at 2.78 and 4 at 2.81 Å)", "Ba": "9 O (1 at 2.65, 4 at 2.78 and 4 at 2.84 Å)", "Os": "6 O (1 at 1.92, 4 at 1.96 and 1 at 2.02 Å) [OsO₆ octahedron]", "O1": "1 Os at 1.92 Å, 1 Ba at 2.65 Å and 4 K at 2.78 Å", "O2": "1 Os at 2.02 Å, 1 K at 2.76 Å and 4 Ba at 2.78 Å", "O3": "2 Os at 1.96 Å (175° apart), 2 K at 2.81 Å and 2 Ba at 2.84 Å"}, "shortest_distances_of_other_pairs_Å": {"K–Os": 3.38, "Ba–Os": 3.5, "K–Ba": 3.83, "K–K": 3.92, "Ba–Ba": 3.92, "Os–Os": 3.92}, "lowest_mixture_of_other_formulas": [{"formula": "K2OsO4", "space_group": "Amm2", "share_of_atoms": 0.5, "formation_energy_eV_per_atom": -1.574, "structure_is_from": "our own calculations"}, {"formula": "Ba5Os2O10", "space_group": "Cc", "share_of_atoms": 0.486, "formation_energy_eV_per_atom": -2.366, "structure_is_by_analogy": true}, {"formula": "Os", "share_of_atoms": 0.014}], "energy_above_that_mixture_meV_per_atom": 3}, "structure": {"cell": {"a": 3.925, "c": 13.407}, "sites": [["K", "2a", 0, 0, 0], ["Ba", "2a", 0, 0, 0.3027], ["Os", "2a", 0, 0, 0.6438], ["O", "2a", 0, 0, 0.5005], ["O", "2a", 0, 0, 0.7945], ["O", "4b", 0, 0.5, 0.15]], "relaxed_in": "r²SCAN", "before_relaxation": {"source": "a calculated one from the Alexandria database", "space_group": "I4mm", "cell": {"a": 3.933, "c": 13.662}, "sites": [["K", "2a", 0, 0, 0], ["Ba", "2a", 0, 0, 0.3049], ["Os", "2a", 0, 0, 0.6448], ["O", "2a", 0, 0, 0.501], ["O", "2a", 0, 0, 0.7967], ["O", "4b", 0, 0.5, 0.1495]]}}, "notes_on_the_results": {"notes": ["Through its 9 O, Ba shares faces with 4 Ba and 4 Os, and corners with 4 Ba and 1 Os. Through its 6 O, Os shares faces with 4 Ba, and corners with 1 Ba and 4 Os (Os–O–Os 175°). That count leaves out K.", "The relaxed crystal is itself among the listed phases, one from our own calculations.", "Without a U, the gap in r²SCAN of a compound with moments on an open d shell can be several times too narrow."]}, "run_times": {"relaxation_and_ground_state": ["The learned potential PET-MAD, first guess at the structure, which DFT may not use (7 atoms): 15 s on 4 vCPUs (AMD EPYC).", "r²SCAN single point, 8 runs: from 8 s (7 atoms, 200 k-points, light settings) to 41 s (7 atoms, 972 k-points, spin-polarised) on 4 vCPUs (Intel Xeon), summing to 2.9 min.", "r²SCAN single point, 2 runs (14 atoms, spin-polarised): 7 s (144 k-points, light settings) and 16 s (200 k-points) on 16 vCPUs.", "r²SCAN relaxation, 2 runs (spin-polarised): 16 s (14 atoms, 96 k-points, 6 steps) and 24 s (7 atoms, 400 k-points, 9 steps) on 16 vCPUs (Intel Xeon).", "r²SCAN single point with band energies, 2 runs (14 atoms, 200 k-points, spin-polarised): 11 s (bands at 45 k-points) and 38 s (bands at 128 k-points) on 16 vCPUs.", "r²SCAN single point with band energies (14 atoms, 75 k-points, bands at 10 k-points, spin-polarised): 26 s on 4 vCPUs (Intel Xeon).", "r²SCAN+SOC single point with band energies (14 atoms, 75 k-points, bands at 10 k-points): 26 s on 16 vCPUs (Intel Xeon).", "Together these used 51 vCPU-minutes."]}}